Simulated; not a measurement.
{"film": "amorphous In–Ga–Zn oxide (In:Ga:Zn = 1:3:2)", "defect": "an oxygen vacancy", "method": "Plane-wave PAW DFT in VASP 6.6.1, with the potentials In_d, Ga_d_GW, Zn, O and H, at 450 eV, in a periodic amorphous cell of about 72 metal atoms, made self-consistent at the one k-point (¼, ¼, ¼). Each run begins with a rough one in PBEsol, which in a charged cell gives a BRMIX warning, as it starts from neutral atoms. Every run is a single point at a structure that r²SCAN relaxed in our DFT code, in a cell that a learned potential had quenched. A defect's structure is a minimum from a search about one site. It needn't be the lowest there, nor its charge the stable one. The cell has one defect for about 100 O, and a uniform background cancels any charge. Its O are matched to the perfect film's by the least movement, which also names any vacant site, and a distance from the defect is from the nearest of that site and its H. r²SCAN and LAK are meta-GGAs, and HSE06 is a screened hybrid. A quadrupole coupling, as NMR sees it, is C_Q = eQV_zz/h, where V_zz is the largest principal value in size of the electric field gradient at the nucleus, with the atoms at rest and no spin. η is that tensor's asymmetry, from 0 to 1, and near 1 the sign of C_Q means little. Q is 2.85783 for ²H, −25.58 for ¹⁷O, 772 for ¹¹⁵In, 107 for ⁷¹Ga and 122 for ⁶⁷Zn, in mb (Pyykkö, Mol. Phys. 116, 1328, 2018), the last good to 8%. The cores are frozen, so their polarisation is left out. The atoms described are any H, any hydroxyl's O, the nearest metal to any H on metal and, where electrons are trapped, the nearby metal or pair of metals whose spheres gain most s electrons in r²SCAN. Beside an H, those must also match the metals that hold the electrons in our DFT code. If that leaves no O or no metal, the most changed one is added, which is that within 4 Å whose 1s level the defect moves most, up or down. In, Ga and Zn count as bonded to O within 2.65, 2.35 and 2.5 Å, and to H within 2.45, 2.2 and 2.25, and H to O within 1.3.", "film's_making": "The film is modelled by 8 cubic, periodic and stoichiometric cells of 168 atoms, with no surface and no hydrogen of their own. A learned potential cooled each from a melt, at 10 K/ps from 1,900 to 700 K, at no pressure. r²SCAN relaxed the cells to zero pressure, though a cube keeps a shear stress of about 1 GPa, and aged them: it put a vacancy (neutral, and +2) or a proton at each O, or a hydride beside each metal atom, relaxed, undid that and relaxed again, and kept any form that was over 0.04 eV lower with no O–O or metal–metal bond. A wider search can still find lower ones. A sputtered or ALD film isn't made so, and its structure may differ.", "known_errors": "Against PySCF's r²SCAN with all electrons in 11 small molecules, the gradients at In, Ga and Zn were on average 10 to 12% too small with the usual potentials, and 2 to 4% with semicore ones, which free the next s and p shells. With either they were about 4% too small at O, and 3% too large at H. In four cells of amorphous InGaZnO₄, semicore potentials raised In's by 10%, Ga's by 9% and Zn's by 4%. No value here is corrected for that. In five defects' cells with the usual potentials, a cutoff of 600 eV or four k-points moved an element's in r²SCAN by under 1% on average. No larger cell was tried, and no second code has repeated a film.", "lab_check": "Against seven measured couplings of Zn, Ga and O in crystalline oxides and hydroxides, r²SCAN's median miss was 20%, which misses our bar of 15%, LAK's 20% and HSE06's 18%. r²SCAN's were 20 to 26% too small at three Ga, 43% at the one Zn, and up to 17% too large at three O. With semicore potentials, which we tried afterwards, its median miss was 18%. We found none at In or H, or in a film.", "series": "Quadrupole couplings: oxygen vacancies in amorphous In–Ga–Zn oxide (In:Ga:Zn = 1:3:2)", "cell": {"name": "cell 8, site 142", "atoms_with_no_defect": "In12 Ga36 Zn24 O96", "side_Å": 12.84, "film's_density_g/cm³": 5.48}, "charge": "+2", "metals_about_the_vacant_site_in_the_perfect_film": "Ga3", "atoms_within_4_Å_of_the_defect_or_described_below,_by_their_numbers_in_this_cell,_xyz_in_Å": "the vacant site: 0.00 0.00 0.00; O 139: 0.76 -0.16 -1.39; O 96: -1.76 -0.24 -0.02; Ga 16: -0.63 -1.32 -1.15; Ga 41: 2.08 -0.09 -0.06; Ga 42: -1.63 0.89 1.45; O 90: -0.26 0.88 2.71; O 91: -1.30 2.51 0.57; O 76: 2.49 1.01 1.42; O 143: 2.53 -1.73 0.51; O 140: -0.35 -3.04 -0.68; O 119: -1.38 -1.70 2.35; Ga 14: -2.95 0.23 -1.35; Ga 24: -1.24 2.79 -1.25; O 123: -2.04 -1.15 -2.42; O 93: 3.14 1.04 -1.10; Ga 12: -0.19 -0.88 3.43; O 84: 0.33 2.84 -2.10; In 10: 1.87 1.31 -2.74; Zn 58: -0.99 -3.28 1.27; O 103: -2.64 1.86 -2.11; O 74: 1.60 -1.13 3.33", "about_this_form": ["The film doesn't go back once this defect is undone, so its changes include a lasting rearrangement."], "nuclei": [{"nucleus": "¹⁷O of atom 103", "is": "the most changed O within 4 Å", "neighbours_(and_how_many_O_each_metal_has)": "Ga at 1.83 Å (4 O), Ga at 1.89 Å (4 O), Zn at 2.18 Å (5 O), In at 2.50 Å (6 O)", "from_the_defect_Å": 3.86, "in_the_perfect_film": "Ga at 1.84 Å (4 O), Ga at 1.84 Å (4 O), Zn at 1.99 Å (4 O)", "moved_from_there_Å": 0.39, "in_the_perfect_film_in_r²SCAN": {"C_Q_MHz": 4.06, "η": 0.73}, "C_Q_MHz": {"r²SCAN": 2.98, "LAK": 2.78, "HSE06": 3.16}, "η": {"r²SCAN": 0.39, "LAK": 0.38, "HSE06": 0.4}}, {"nucleus": "⁷¹Ga of atom 14", "is": "the most changed metal within 4 Å", "neighbours": "O at 1.78, 1.83, 1.84 and 1.96 Å; nearest metal Ga at 2.79 Å", "from_the_defect_Å": 3.25, "in_the_perfect_film": "O at 1.78, 1.83, 1.84 and 1.88 Å; nearest metal In at 2.92 Å", "moved_from_there_Å": 0.62, "in_the_perfect_film_in_r²SCAN": {"C_Q_MHz": -18.9, "η": 0.48}, "C_Q_MHz": {"r²SCAN": 31.0, "LAK": 31.1, "HSE06": 32.0}, "η": {"r²SCAN": 0.53, "LAK": 0.53, "HSE06": 0.54}}], "other_atoms_within_4_Å": {"columns": "the atom (and its neighbours), its distance from the defect in Å, C_Q in MHz in the perfect film in r²SCAN, the same here in r²SCAN, LAK and HSE06, and η here in r²SCAN", "rows": ["O 139 (InGa2, was InGaZn2) 1.59 -2.15 5.95 5.55 6.16 0.26", "O 96 (Ga3) 1.78 6.55 5.99 5.68 6.17 0.03", "Ga 16 (4 O) 1.86 14.9 26.7 26.8 27.6 0.59", "Ga 41 (4 O) 2.08 -14.9 29.5 29.4 30.6 0.52", "Ga 42 (4 O) 2.36 -8.9 18.3 18.2 18.7 0.46", "O 90 (Ga3) 2.86 5.53 5.21 4.90 5.35 0.40", "O 91 (InGa2) 2.88 3.82 4.69 4.34 4.90 0.66", "O 76 (Ga3) 3.04 4.09 4.76 4.48 4.90 0.57", "O 143 (GaZn2) 3.11 3.76 4.36 4.10 4.45 0.42", "O 140 (Ga2Zn) 3.14 5.63 5.53 5.18 5.70 0.77", "O 119 (GaZn2) 3.21 4.50 4.84 4.49 4.99 0.66", "Ga 24 (4 O) 3.30 -21.5 -21.6 -21.5 -22.5 0.91", "O 123 (InGa2Zn, was InGa2) 3.36 5.12 2.21 1.99 2.33 0.74", "O 93 (InGa2) 3.49 5.49 3.85 3.55 4.10 0.78", "Ga 12 (4 O) 3.55 21.3 20.6 20.6 21.5 0.64", "O 84 (InGa2) 3.55 5.37 5.03 4.64 5.26 0.62", "In 10 (5 O, was 6 O) 3.57 -300 -284 -280 -302 0.65", "Zn 58 (4 O) 3.65 14.3 19.7 20.1 20.0 0.52", "O 74 (Ga2Zn) 3.87 5.77 5.53 5.20 5.69 0.42"]}, "run_times": ["r²SCAN ground state, with core levels and field gradients, in VASP, 2 runs (167 to 168 atoms): 898 to 928 s each on 16 vCPUs (AMD EPYC, Intel Xeon).", "LAK ground state, with core levels and field gradients, in VASP (167 atoms): 925 s on 16 vCPUs (Intel Xeon).", "HSE06 ground state, with core levels and field gradients, in VASP (167 atoms): 3,888 s on 16 vCPUs (Intel Xeon)."]}